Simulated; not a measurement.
{"formula": "Hf3NiCu2Al3", "space_group": "P-62m", "property": "electric field gradients and quadrupole couplings", "method": {"name": "r²SCAN", "program": "our DFT code", "known_error": "In our tests on 74 crystals, 83 quadrupole couplings of various elements lay typically 10% from the measured ones, and within 25% four times in five, though small ones can be far off."}, "notes": ["The gradients are for atoms at rest. Vzz is the tensor's principal value of largest size. A coupling is the size of eQVzz/h, for the isotope's tabulated quadrupole moment Q (Stone, IAEA, INDC(NDS)-0833, 2021).", "Spin–orbit coupling is left out, which can move the gradients at and beside Hf. In our tests it moved some heavy elements' by next to nothing, and Bi's in Bi₂Se₃ by over half.", "The gradient at Ni is less sure than the known error says. In our repeats of gradients over 0.3 × 10²¹ V/m² that passed our other checks, our DFT code's and VASP's sizes differed by over a quarter at 17 of 48 sites of Ni and 12 of 44 of Ir, against 4% of all others."], "caution": "Some of these results are doubtful; see the notes after them.", "values": {"sites": {"Hf": {"Vzz_1e21_V_per_m2": -18.2, "asymmetry": 0.46, "isotope": "177Hf", "quadrupole_coupling_size_MHz": 1482, "highest_NQR_line_MHz": 311}, "Ni": {"Vzz_1e21_V_per_m2": -3.36, "asymmetry": 0.0, "isotope": "61Ni", "quadrupole_coupling_size_MHz": 13.2, "highest_NQR_line_MHz": 6.59}, "Cu": {"Vzz_1e21_V_per_m2": -4.12, "asymmetry": 0.0, "Vzz_axis": "along c", "isotope": "63Cu", "quadrupole_coupling_size_MHz": 21.9, "highest_NQR_line_MHz": 11.0}, "Al": {"Vzz_1e21_V_per_m2": 0.66, "asymmetry": 0.12, "isotope": "27Al", "quadrupole_coupling_size_MHz": 2.35, "highest_NQR_line_MHz": 0.702}}}, "structure": {"cell": {"a": 6.448, "c": 3.953}, "sites": [["Hf", "3f", 0.4128, 0, 0], ["Ni", "1a", 0, 0, 0], ["Cu", "2d", "1/3", "2/3", 0.5], ["Al", "3g", 0.7567, 0, 0.5]], "relaxed_in": "r²SCAN", "starting_structure": "a calculated one from the Open Quantum Materials Database"}, "ground_state": {"method": "r²SCAN", "program": "our DFT code", "energy_above_hull_meV_per_atom": 0, "magnetic_order": "none"}, "notes_on_the_results": {"notes": ["By Löwdin's projections, Cu's d orbitals hold 9.61 electrons, and dxy + dx²−y² − (dxz + dyz)/2 − dz² is 0.00, with z along the axis of Vzz. These counts move charge from anions to cations, so they compare only between sites with like neighbours, and to about 0.03 electron. A positive imbalance makes Vzz more positive, but uneven p orbitals, which aren't counted, often outweigh it.", "At Hf, Ni and Al, a coarser mesh of k-points may change the gradient by up to a quarter, or by 0.04 × 10²¹ V/m² where it is small."]}, "run_times": {"this_property": ["Our DFT code, r²SCAN single point with electric field gradients (9 atoms, 3,549 k-points): 30 s on 16 vCPUs (AMD EPYC).", "Our DFT code, r²SCAN single point with electric field gradients (9 atoms, 1,600 k-points): 50 s on 4 vCPUs (AMD EPYC).", "Our DFT code, r²SCAN single point (9 atoms, 832 k-points): 50 s on 4 vCPUs (AMD EPYC).", "Together these used 15 vCPU-minutes."]}}